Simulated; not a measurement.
{"formula": "CaIn", "space_group": "I4/mmm", "property": "optical response and colour of a metal", "method": {"name": "r²SCAN", "program": "dft", "known_error": "In our tests on 21 metals, its reflectance near 633 nm missed the measured one by 4 percentage points in the median, but by 19 to 28 in copper, TiN and AuAl₂, and in an earlier test by 38 in VN."}, "notes": ["The spectrum is that of independent particles, without local fields or spin–orbit coupling. The free electrons' damping isn't calculated, but taken as 0.1 eV. The transitions between bands are smeared by 0.1 eV, and their lifetimes, which would smooth peaks and dips, are left out.", "A reflectance is a flat surface's at normal incidence, and the colour is that of its mirror reflection in daylight. They and ε are means over polarisations. The film is free-standing and has that mean ε, and the sunlight is AM1.5G. The sphere is far smaller than the wavelength, and a value for a range is a mean over photon energy.", "The lowest plasmon is taken as the first energy at which ε₁ rises through zero with an ε₂ under 2, or under 5 if that zero is sharp. The strongest peak of energy loss can lie far higher. Over 8 eV ε₁ often grazes zero, so the plasmon can be many eV wide, and another zero could have counted. Its energy hasn't been tested against measurement."], "structure": {"cell": {"a": 7.36, "c": 8.34}, "sites": [["Ca", "4d", 0, 0.5, 0.25], ["Ca", "4e", 0, 0, 0.2077], ["In", "8h", 0.2822, 0.2822, 0]], "relaxed_in": "r²SCAN", "starting_structure": "a calculated one from the Materials Project"}, "values": {"unscreened_plasma_energy_of_free_electrons_eV": 4.06, "least_unscreened_plasma_energy_over_polarisations_eV": 3.0, "polarisation_of_plasmon_and_onset": "along c", "lowest_plasmon_eV": 11.44, "interband_onset_eV": null, "reflectance_percent": {"450 nm": 56, "550 nm": 58, "633 nm": 62, "650 nm": 62}, "permittivity_at_633_nm": {"ε1": -7.8, "ε2": 15}, "interband_ε2": {"0.5 eV": 35, "0.75 eV": 42, "1 eV": 61, "1.25 eV": 29, "1.5 eV": 19, "2 eV": 15, "3 eV": 8.3, "5 eV": 4.6}, "plasmonic_quality_−ε1/ε2_at_633_nm": 0.51, "colour_CIELAB": {"L*": 81, "a*": 2, "b*": 2, "C*": 2}, "sunlight_absorbed_by_an_opaque_piece_percent": 35, "daylight_through_a_10_nm_film_percent": 31, "width_of_hyperbolic_range_eV": 0.0, "absorption_of_a_small_sphere_in_water_um2_per_um3": {"400 to 700 nm": 23, "700 to 1350 nm": 5.3}, "mean_interband_ε2_from_800_to_2500_nm": 39}, "ground_state": {"method": "r²SCAN", "program": "dft", "energy_above_hull_meV_per_atom": 0, "magnetic_order": "none"}, "notes_on_the_results": {"notes": ["The free electrons' plasma energy is 4.06 eV (3.0 across c and 5.6 along c). The plasmon is given for light polarised along c, where the crystal conducts best. With the transitions between bands, the lowest plasmon lies at 11.44 eV, where that polarisation's ε₁ rises through zero and ε₂, with the free electrons' part, is 0.21.", "Up to 8 eV, the mean ε₂ of the transitions between bands has a local peak of 66 at 0.9 eV. For light polarised along c, the ε₂ of the transitions between bands is already over 1 at 0.3 eV, the lowest energy that is looked at, so no onset is given. A clear window, in which it stays under 1 just above the plasmon, is looked for only where the plasmon lies under 5 eV.", "The absorption of a small sphere of it in water has no strong, clear peak between 0.5 and 5 eV, but rises to 107 μm² per μm³ by 5 eV. The sphere's plasmon needs ε₁ near −3.5 and a small ε₂.", "From 0.37 eV to 0.95 eV, ε₁ is negative for one polarisation and positive for another. But to count as hyperbolic it has to be larger in size than ε₂ in both, and no such range is 0.05 eV wide. Within that stretch it comes nearest at 0.76 eV, where ε is 33 + 58i across c and −37 + 24i along c."]}, "run_times": {"this_property": ["r²SCAN single point with independent-particle optics (8 atoms, 7×7×7 k-mesh, 82 empty bands): 6.7 min on 4 vCPUs (AMD EPYC)."]}}